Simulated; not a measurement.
{"formula": "MgCuAg2", "space_group": "I-4m2", "property": "electric field gradients and quadrupole couplings", "method": {"name": "r²SCAN", "program": "dft", "known_error": "In our tests on 74 crystals, 83 quadrupole couplings of various elements lay typically 10% from the measured ones, and within 25% four times in five, though small ones can be far off."}, "notes": ["The gradients are for atoms at rest. Vzz is the tensor's principal value of largest size. A coupling is the size of eQVzz/h, for the isotope's tabulated quadrupole moment Q (Stone, IAEA, INDC(NDS)-0833, 2021). A site's number counts its element's sites in the structure's order."], "caution": "Some of these results are doubtful; see the notes after them.", "structure": {"cell": {"a": 3.962, "c": 8.14}, "sites": [["Mg", "2a", 0, 0, 0], ["Cu", "2c", 0, 0.5, 0.25], ["Ag", "2b", 0, 0, 0.5], ["Ag", "2d", 0, 0.5, 0.75]], "relaxed_in": "r²SCAN", "starting_structure": "a calculated one from the Alexandria database"}, "values": {"sites": {"Mg": {"Vzz_1e21_V_per_m2": 0.13, "asymmetry": 0.0, "isotope": "25Mg", "quadrupole_coupling_size_MHz": 0.624, "highest_NQR_line_MHz": 0.187}, "Cu": {"Vzz_1e21_V_per_m2": 0.99, "asymmetry": 0.0, "Vzz_axis": "along c", "isotope": "63Cu", "quadrupole_coupling_size_MHz": 5.24, "highest_NQR_line_MHz": 2.62}, "Ag1": {"Vzz_1e21_V_per_m2": -5.15, "asymmetry": 0.0}, "Ag2": {"Vzz_1e21_V_per_m2": 1.19, "asymmetry": 0.0}}}, "ground_state": {"method": "r²SCAN", "program": "dft", "energy_above_hull_meV_per_atom": 68, "magnetic_order": "none"}, "notes_on_the_results": {"notes": ["By Löwdin's projections, Cu's d orbitals hold 9.86 electrons, and dxy + dx²−y² − (dxz + dyz)/2 − dz² is 0.00, with z along the axis of Vzz. These counts move charge from anions to cations, so they compare only between sites with like neighbours, and to about 0.03 electron. A positive imbalance makes Vzz more positive, but uneven p orbitals, which aren't counted, often outweigh it.", "At Mg, Ag1 and Ag2, a coarser mesh of k-points may change the gradient by up to a quarter, or by 0.04 × 10²¹ V/m² where it is small."]}, "run_times": {"this_property": ["r²SCAN single point with electric field gradients (4 atoms, 16,000 k-points): 32 s on 16 vCPUs (Intel Xeon).", "r²SCAN single point with electric field gradients (4 atoms, 6,615 k-points): 77 s on 4 vCPUs (Intel Xeon).", "r²SCAN single point (4 atoms, 3,200 k-points): 64 s on 4 vCPUs (Intel Xeon).", "Together these used 18 vCPU-minutes."]}}